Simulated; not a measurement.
{"step": "Ru(CH3)* → Ru(CH2)* + H*", "face": "Ru(0001)", "about": "Part of a network of reactions for the thermal atomic layer deposition of Ru on itself. The slab was cut from the crystal at rev-vdW-DF2's lattice (a = 2.711, c = 4.276 Å), and is 6.4 Å thick, with its lowest 50% of atoms held. In rev-vdW-DF2's tests of this slab with Cl, CO and an adatom, a finer k-mesh than the energies' moved an energy of adsorption by up to 0.01 eV (0.5%), a wider cell (where the site was the same) by 0.01 eV (0.6%), and more held layers by 0.07 eV (3.3%), where the percentages are of those energies' mean size.", "method": "Plane-wave PAW DFT in our DFT code. rev-vdW-DF2 made the structures and vibrations, from starts that learned potentials proposed, and r²SCAN+rVV10, optB88-vdW and RPBE are single points on those structures. optB88-vdW is close kin to rev-vdW-DF2, so their agreement shows little, and RPBE has no dispersion, so it binds large fragments too weakly. A star marks what is adsorbed. Each fragment is alone in its cell on a clean face, where a film that grows is crowded and rough. Energies are electronic, with no zero-point energy unless they say so. The slab is Ru64, with its lowest 32 atoms held, in a cell of 1.02 nm² by 25 Å, with a dipole correction. Its k-mesh is 2×2 shifted for structures and 3×3 shifted for energies, which are extrapolated from a Gaussian smearing of 0.2 eV. Each energy had a search for lower electronic states. rev-vdW-DF2's also tested for a magnet, and the other methods have spin only where it found one. Wavenumbers are with the slab held still, so by the reduced mass the stretch of a bond to one of its atoms is too low, by up to about half where that atom is much the lighter. Reactants and products are each at their lowest found, and apart, from runs that aren't among those timed here. Atoms count as bonded within 1.22 times the sum of their covalent radii plus 0.1 Å, and hollows of different stacking aren't told apart.", "search": "The learned potential PET-MAD began 18 scans and 40 guesses with the bonds half made, and refined the lowest, which it also tried at 24 other places. Another learned potential climbed from 32 copies of the lowest tops. DFT tried 2 of the lowest paths, and a lower one may exist. Moves between sites and conformers are taken to be faster than the step. One calculator jumped between all these structures, which is the likely cause of any warning on its trajectory's energy.", "known_errors": ["Against 15 barriers of small molecules on Ru, Rh, Ir and NiAl, derived from measurements (three are those of functionals that match molecular beams, one of them RPBE), the mean absolute error was 0.41 eV (46% of the mean size) in rev-vdW-DF2, 0.50 (55%) in r²SCAN+rVV10, 0.35 (39%) in optB88-vdW and 0.16 (18%) in RPBE. On average rev-vdW-DF2 put the 7 from the gas 0.56 eV (77%) too low, the 5 splittings on the surface 0.29 eV (31%) too low and the 3 recombinations 0.28 eV (22%) too high. In rev-vdW-DF2, 29 differences between them of over 0.2 eV (0.87 on average) were 58% off, and 86% had the right sign. So rev-vdW-DF2 missed our pass mark (0.2 eV and 25%, with differences under 50% off and 85% right in sign). RPBE met it. Trends between faces are barely tested. No measured case had a halogen, a precursor or a large ligand, or was on Mo or a silicide.", "In all 26 whole reactions that were checked against tabulated enthalpies (of metal halides, carbonyls and RuO₄), all four methods put the way from the gaseous precursor to the film too far uphill, by a mean 1.6 to 1.9 eV a molecule (47% to 57% of the mean size). Their spread doesn't show this error, and how it's shared among the steps is unknown.", "A random 162 steps were searched again on PET-MAD alone, about three times as hard and from another seed. In rev-vdW-DF2 its top was over 0.1 eV lower (about 14% of a typical barrier) in 24, and that much higher in 11. Only 10 of the lower ones were converged saddles that lead to the products, and those were at most 0.5 eV lower.", "As a test of the program alone, VASP made r²SCAN+rVV10 single points on the same structures for 1099 steps of smaller fragments without spin. Its barriers differed from our DFT code's by a mean 0.004 eV (0.6% of their mean size), and by at most 0.03."], "outcome": "The top is a saddle that was converged on DFT's forces, with a negative curvature along its mode. DFT relaxations from its two sides gave the structures before and after it. Those could stop at 0.05 eV/Å, so either may be a shelf and no true minimum.", "top_above_the_reactants_eV": {"rev-vdW-DF2": 0.52, "r²SCAN+rVV10": 0.49, "optB88-vdW": 0.64, "RPBE": 0.8, "range": "0.31 eV, 51% of their mean size (0.15 eV without RPBE)"}, "reaction_energy_eV": {"rev-vdW-DF2": -0.08, "r²SCAN+rVV10": -0.16, "optB88-vdW": 0.02, "RPBE": 0.22, "range": "0.38 eV, 317% of their mean size (0.18 eV without RPBE)", "signs": "differ, but only by RPBE's"}, "rates": {"about": "By transition-state theory, at kT/h over the highest in free energy of the top and the two sides, with no tunnelling, diffusion or count of equivalent paths. Where two fragments meet, a constant is per site, and is to be multiplied by both coverages. The adsorbate's atoms vibrate harmonically on a rigid slab, with imaginary modes and those under 50 cm⁻¹ raised to that, which understates the entropy of what is loosely bound.", "°C": [200, 300, 400], "forward": {"rev-vdW-DF2_zero_point_change_to_the_top_eV": -0.12, "rev-vdW-DF2_prefactor_over_the_top_at_300_°C_per_s": "3.2e+11", "log10_rate_constant_per_s": {"rev-vdW-DF2": [7.2, 8.0, 8.5], "r²SCAN+rVV10": [7.5, 8.2, 8.7], "optB88-vdW": [6.0, 6.9, 7.6], "RPBE": [4.2, 5.5, 6.4], "range": [3.3, 2.7, 2.3], "range_without_RPBE": [1.5, 1.3, 1.1]}}, "backward": {"rev-vdW-DF2_zero_point_change_to_the_top_eV": -0.02, "rev-vdW-DF2_prefactor_over_the_top_at_300_°C_per_s": "9.7e+12", "log10_rate_constant_per_s": {"rev-vdW-DF2": [6.8, 7.9, 8.7], "r²SCAN+rVV10": [6.2, 7.5, 8.3], "optB88-vdW": [6.6, 7.8, 8.6], "RPBE": [6.9, 8.0, 8.8], "range": [0.7, 0.5, 0.5], "range_without_RPBE": [0.6, 0.4, 0.4]}}}, "in_rev-vdW-DF2": {"apart": {"Ru(CH3)*": "Ru to 3 Ru", "Ru(CH2)*": "Ru to 3 Ru; C to 1 Ru", "H*": "H to 3 Ru"}, "along_the_path": {"before": {"eV_against_the_top_on_the_structures_mesh": -0.32, "parting_C2–H3_Å": 1.09, "bonded": "Ru to 3 Ru"}, "top": {"eV_against_the_top_on_the_structures_mesh": 0.0, "parting_C2–H3_Å": 1.55, "bonded": "Ru to 3 Ru; C to 1 Ru; H to 1 Ru"}, "after": {"eV_against_the_top_on_the_structures_mesh": -0.21, "parting_C2–H3_Å": 2.2, "bonded": "Ru to 3 Ru; C to 1 Ru; H to 3 Ru"}}, "at_the_top": {"bonds_to_the_slab_Å": {"Ru1–Ru(s)": [2.36, 2.36, 2.58], "C2–Ru(s)": [2.16], "H3–Ru(s)": [1.76]}, "own_bonds_Å": {"Ru1–C2": 2.03, "C2–H4": 1.1, "C2–H5": 1.1}, "bader_charge_e": -0.18, "bader_charges_e": {"Ru1": 0.17, "C2": -0.36, "H3": -0.06, "H4": 0.04, "H5": 0.04}, "work_function_eV": {"clean": 5.3, "with_it": 4.7}, "d_band_centre_of_the_bonded_atoms_when_clean_eV": -1.46, "largest_move_of_a_slab_atom_Å": 0.16, "wavenumbers_cm-1": "894i 114 116 160 202 360 393 549 626 884 935 1323 1448 2911 2985", "structure_Å": "Ru1 0.00 0.00 1.82; C2 -0.01 1.97 2.29; H3 0.00 3.22 1.36; H4 -0.92 2.28 2.82; H5 0.90 2.28 2.83; Ru(s) -1.49 -0.53 0.06; Ru(s) 1.48 -0.52 0.06; Ru(s) 0.00 1.95 0.13"}}, "run_times": ["a search for a fragment's poses with the learned potential PET-MAD (69 atoms): 164 s on 16 vCPUs (AMD EPYC).", "a search for a step's saddles with the learned potential PET-MAD (69 atoms): 400 s on 16 vCPUs (AMD EPYC).", "rev-vdW-DF2 search for a saddle and its ends in our DFT code, with the learned potential PET-MAD choosing the steps (69 atoms): 851 s on 16 vCPUs (Intel Xeon).", "rev-vdW-DF2 relaxation of a slab in our DFT code (64 atoms): 29 s on 16 vCPUs (AMD EPYC).", "rev-vdW-DF2 single point on a slab in our DFT code, with a search for lower electronic states, 3 runs (64 to 69 atoms): 18 to 319 s each on 16 vCPUs (AMD EPYC).", "r²SCAN+rVV10 single point on a slab in our DFT code, with a search for lower electronic states, 2 runs (64 to 69 atoms): 115 to 165 s each on 16 vCPUs (AMD EPYC).", "optB88-vdW single point on a slab in our DFT code, with a search for lower electronic states, 2 runs (64 to 69 atoms): 35 to 66 s each on 16 vCPUs (AMD EPYC).", "RPBE single point on a slab in our DFT code, with a search for lower electronic states, 2 runs (64 to 69 atoms): 31 to 94 s each on 16 vCPUs (AMD EPYC, Intel Xeon).", "searches for saddles and their ends with a learned potential, and not DFT (69 atoms): 11 s on one shared H100.", "rev-vdW-DF2 force constants of an adsorbate by finite differences in our DFT code (69 atoms): 467 s on 16 vCPUs (AMD EPYC)."]}